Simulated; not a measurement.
{"formula": "CrAu14Al", "space_group": "Amm2", "property": "Mössbauer parameters", "of": {"nucleus": "197Au"}, "method": {"name": "r²SCAN", "program": "dft", "known_error": "Those of linear gold(I) were 11 to 38% too small, and those of square-planar gold(III) up to 1.9 mm/s off, most of all where the measured one is near zero. These runs use the DFT code's usual PAW data, as the ground state did."}, "notes": ["The hyperfine field rests on the calculated magnetic order, leaves out its orbital and dipolar parts, which can be as large, and isn't given as a value. It has hardly been tested at this nucleus, and may be several times off.", "Spin–orbit coupling is left out, which can move the gradients at and beside Au. In our tests it moved some heavy elements' by next to nothing, and Bi's in Bi₂Se₃ by over half.", "The gradients are those of the magnetic state, whose order, uneven filling of the orbitals or slight distortion can give a site a gradient or an asymmetry that the structure's symmetry forbids.", "Where the asymmetry is near 1, the signs and Vzz's axis say little.", "The remaining notes are on the crystal's structure and ground state.", "r²SCAN puts the magnetic metals Cr, Fe and Co too low in energy beside many of their compounds, so one that has been made can seem unstable, most of all where that element is among its competing phases.", "r²SCAN can give a metal moments that are too large, or that the real one lacks, and can choose the wrong order."], "caution": "Some of these results are doubtful; see the notes after them.", "values": {"sites": {"Au1": {"isomer_shift_mm_per_s": null, "quadrupole_splitting_mm_per_s": -1.07, "Vzz_1e21_V_per_m2": -9.98, "asymmetry": 0.23, "Vzz_axis": "along c", "contact_hyperfine_field_T": null}, "Au2": {"isomer_shift_mm_per_s": null, "quadrupole_splitting_mm_per_s": 0.49, "Vzz_1e21_V_per_m2": 4.48, "asymmetry": 0.4, "Vzz_axis": "along b", "contact_hyperfine_field_T": null}, "Au3": {"isomer_shift_mm_per_s": null, "quadrupole_splitting_mm_per_s": -0.2, "Vzz_1e21_V_per_m2": -1.85, "asymmetry": 0.05, "Vzz_axis": "at 60° to its shortest bond (to Al)", "contact_hyperfine_field_T": null}, "Au4": {"isomer_shift_mm_per_s": null, "quadrupole_splitting_mm_per_s": -0.44, "Vzz_1e21_V_per_m2": -4.14, "asymmetry": 0.02, "Vzz_axis": "at 77° to its shortest bond (to Au)", "contact_hyperfine_field_T": null}, "Au5": {"isomer_shift_mm_per_s": null, "quadrupole_splitting_mm_per_s": 1.07, "Vzz_1e21_V_per_m2": 8.77, "asymmetry": 0.98, "contact_hyperfine_field_T": null}, "Au6": {"isomer_shift_mm_per_s": null, "quadrupole_splitting_mm_per_s": -0.47, "Vzz_1e21_V_per_m2": -4.4, "asymmetry": 0.32, "Vzz_axis": "at 75° to its shortest bond (to Au)", "contact_hyperfine_field_T": null}, "Au7": {"isomer_shift_mm_per_s": null, "quadrupole_splitting_mm_per_s": 0.96, "Vzz_1e21_V_per_m2": 8.44, "asymmetry": 0.68, "Vzz_axis": "towards a neighbouring Al", "contact_hyperfine_field_T": null}}}, "structure": {"cell": {"a": 8.79, "b": 7.163, "c": 8.827}, "sites": [["Cr", "2a", 0, 0, 0], ["Au", "2b", 0.5, 0, 0.0218], ["Au", "2b", 0.5, 0, 0.5508], ["Au", "4c", 0.2376, 0, 0.2304], ["Au", "4c", 0.2645, 0, 0.7809], ["Au", "4d", 0, 0.2801, 0.2346], ["Au", "4e", 0.5, 0.2245, 0.2871], ["Au", "8f", 0.2295, 0.219, 0.5028], ["Al", "2a", 0, 0, 0.4417]], "relaxed_in": "r²SCAN", "starting_structure": "a calculated one from the Alexandria database"}, "ground_state": {"method": "r²SCAN", "program": "dft", "energy_above_hull_meV_per_atom": 29, "magnetic_order": "ferromagnetic", "kind_of_order_is_decided_in_this_method": false}, "notes_on_the_results": {"notes": ["The parameters are for atoms at rest. Velocities are for the γ ray of 77.3 keV. The splitting has the sign of eQVzz, for the ground level's tabulated quadrupole moment Q of +547 mb (Stone, IAEA, INDC(NDS)-0833, 2021). A site's number counts its element's sites in the structure's order.", "At Au1 the isomer shift comes out as −0.57 mm/s.", "At Au1 the calculation gives a contact hyperfine field of +26.4 T, counted as positive along the crystal's net spin moment.", "At Au2 the isomer shift comes out as −0.15 mm/s.", "At Au2, a coarser mesh of k-points changes the quadrupole splitting by 0.03 mm/s.", "At Au2 the calculation gives a contact hyperfine field of −33.6 T, counted as positive along the crystal's net spin moment.", "At Au3 the isomer shift comes out as +0.04 mm/s.", "At Au3, a coarser mesh of k-points changes the quadrupole splitting by 0.02 mm/s.", "At Au3 the calculation gives a contact hyperfine field of −5.6 T, counted as positive along the crystal's net spin moment.", "At Au4 the isomer shift comes out as −0.41 mm/s.", "At Au4 the calculation gives a contact hyperfine field of −1.2 T, counted as positive along the crystal's net spin moment.", "At Au5 the isomer shift comes out as +0.83 mm/s.", "At Au5 the asymmetry is so near 1 that the quadrupole splitting and Vzz have no sign.", "At Au5 the calculation gives a contact hyperfine field of −34.3 T, counted as positive along the crystal's net spin moment.", "At Au6 the isomer shift comes out as −0.44 mm/s.", "At Au6, a coarser mesh of k-points changes the quadrupole splitting by 0.04 mm/s.", "At Au6 the calculation gives a contact hyperfine field of +7.8 T, counted as positive along the crystal's net spin moment.", "At Au7 the isomer shift comes out as +0.60 mm/s.", "At Au7 the calculation gives a contact hyperfine field of −31.7 T, counted as positive along the crystal's net spin moment.", "By Löwdin's projections in the DFT code, Au1's d orbitals hold 9.78 electrons, and dxy + dx²−y² − (dxz + dyz)/2 − dz² is +0.02, with z along the axis of Vzz; Au5's d orbitals hold 9.72 electrons, and dxy + dx²−y² − (dxz + dyz)/2 − dz² is −0.02, with z along the axis of Vzz; Au7's d orbitals hold 9.73 electrons, and dxy + dx²−y² − (dxz + dyz)/2 − dz² is +0.04, with z along the axis of Vzz. These counts move charge from anions to cations, so they compare only between sites with like neighbours, and to about 0.03 electron. A positive imbalance makes Vzz more positive, but uneven p orbitals, which aren't counted, often outweigh it.", "The isomer shift is against a source in Pt, from the density at the nucleus by a straight line that is fitted to the measured shifts of 12 sites. It misses those by nearly a fifth of their range, so the shift isn't given as a value.", "The remaining notes are on the crystal's structure and ground state.", "The crystal's relaxation moved far from the starting structure.", "Started from a learned potential's guess instead, DFT relaxes the crystal into another form, with space group P4/mmm and 17.22 Å³ per atom, which is 6 meV per atom lower, and which the energy above the hull doesn't count."]}, "run_times": {"this_property": ["r²SCAN single point with electric field gradients (16 atoms, 648 k-points, spin-polarised): 99 s on 16 vCPUs (Intel Xeon).", "r²SCAN single point with electric field gradients on a coarser k-mesh as a check (16 atoms, 360 k-points, spin-polarised): 85 s on 16 vCPUs (Intel Xeon).", "r²SCAN single point (16 atoms, 864 k-points, spin-polarised): 2.8 min on 16 vCPUs (AMD EPYC).", "Together these used 94 vCPU-minutes."]}}